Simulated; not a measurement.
{"formula": "NdIr5", "space_group": "P6/mmm", "property": "optical response and colour of a metal", "method": {"name": "r²SCAN", "program": "our DFT code", "known_error": "In our tests on 21 metals, its reflectance near 633 nm missed the measured one by 4 percentage points in the median, but by 19 to 28 in copper, TiN and AuAl₂, and in an earlier test by 38 in VN."}, "notes": ["The spectrum is that of independent particles, without local fields or spin–orbit coupling. The free electrons' damping isn't calculated, but taken as 0.1 eV. The transitions between bands are smeared by 0.1 eV, and their lifetimes, which would smooth peaks and dips, are left out.", "A reflectance is a flat surface's at normal incidence, and the colour is that of its mirror reflection in daylight. They and ε are means over polarisations. The film is free-standing and has that mean ε, and the sunlight is AM1.5G. The sphere is far smaller than the wavelength, and a value for a range is a mean over photon energy.", "The 4f electrons of Nd are held in the core, so every transition from or to them is missing.", "The lowest plasmon is taken as the first energy at which ε₁ rises through zero with an ε₂ under 2, or under 5 if that zero is sharp. The strongest peak of energy loss can lie far higher. Over 8 eV ε₁ often grazes zero, so the plasmon can be many eV wide, and another zero could have counted. Its energy hasn't been tested against measurement.", "The remaining notes are on the crystal's structure and ground state.", "Nd is calculated as trivalent, with its 4f electrons held in the core, so their moment and levels are left out. Its PAW file is pslibrary's, regenerated with an added f projector that was set by agreement with VASP.", "The ground state's values with spin–orbit coupling are our DFT code's without it, plus the changes that VASP finds in r²SCAN, since our DFT code can't add it with our PAW files that hold 4f electrons in the core."], "structure": {"cell": {"a": 5.314, "c": 4.306}, "sites": [["Nd", "1a", 0, 0, 0], ["Ir", "2c", "1/3", "2/3", 0], ["Ir", "3g", 0.5, 0, 0.5]], "relaxed_in": "r²SCAN", "starting_structure": "a measured one from the Crystallography Open Database"}, "values": {"unscreened_plasma_energy_of_free_electrons_eV": 5.5, "least_unscreened_plasma_energy_over_polarisations_eV": 4.86, "polarisation_of_plasmon_and_onset": "along c", "lowest_plasmon_eV": 10.28, "interband_onset_eV": null, "reflectance_percent": {"450 nm": 60, "550 nm": 67, "633 nm": 70, "650 nm": 71}, "permittivity_at_633_nm": {"ε1": -15, "ε2": 22}, "interband_ε2": {"0.5 eV": 147, "0.75 eV": 88, "1 eV": 55, "1.25 eV": 47, "1.5 eV": 35, "2 eV": 21, "3 eV": 14, "5 eV": 8.5}, "plasmonic_quality_−ε1/ε2_at_633_nm": 0.69, "colour_CIELAB": {"L*": 85, "a*": -1, "b*": 6, "C*": 6}, "sunlight_absorbed_by_an_opaque_piece_percent": 29, "daylight_through_a_10_nm_film_percent": 19, "width_of_hyperbolic_range_eV": 0.0, "absorption_of_a_small_sphere_in_water_um2_per_um3": {"400 to 700 nm": 14, "700 to 1350 nm": 2.9}, "mean_interband_ε2_from_800_to_2500_nm": 68}, "ground_state": {"method": "r²SCAN", "program": "our DFT code", "energy_above_hull_meV_per_atom": 91, "magnetic_order_without_4f_moments": "none"}, "notes_on_the_results": {"notes": ["The free electrons' plasma energy is 5.50 eV (4.9 across c and 6.6 along c). The plasmon is given for light polarised along c, where the crystal conducts best. That polarisation's ε₁ first rises through zero at 7.89 eV, but with an ε₂ of 3.2 that is too damped to count as a plasmon. With such a loss a zero counts only if its width is under a fifth of its energy, and this one's width is 4.02 eV. The lowest zero that is sharp, or has little loss, is the plasmon at 10.28 eV.", "For light polarised along c, the ε₂ of the transitions between bands is already over 1 at 0.3 eV, the lowest energy that is looked at, so no onset is given. A clear window, in which it stays under 1 just above the plasmon, is looked for only where the plasmon lies under 5 eV.", "At 633 nm, by axis, ε is −8.1 + 24i across c and −30 + 20i along c. Depending on the polarisation, it reflects 63% across c and 83% along c, a contrast of 19 points by the unrounded values.", "The absorption of a small sphere of it in water has no strong, clear peak between 0.5 and 5 eV, but rises to 59 μm² per μm³ by 5 eV. The sphere's plasmon needs ε₁ near −3.5 and a small ε₂.", "From 7.89 eV to 7.97 eV, ε₁ is negative for one polarisation and positive for another. But to count as hyperbolic it has to be larger in size than ε₂ in both, and no such range is 0.05 eV wide. Within that stretch it comes nearest at 7.92 eV, where ε is −0.64 + 3.7i across c and 0.03 + 3.3i along c."]}, "run_times": {"this_property": ["Our DFT code, r²SCAN single point with independent-particle optics (6 atoms, 640 k-points, 62 empty bands): 18 min on 4 vCPUs (AMD EPYC)."]}}